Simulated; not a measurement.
{"material": "amorphous Zr₀.₆Ti₀.₄O₂ on monolayer MoS₂", "family": "amorphous insulators on monolayer channels", "design": {"channel": "MoS2", "host": "Zr", "guest": "Ti", "share": 0.4, "nitrogen": 0}, "what": "one periodic stack of amorphous Zr₀.₆Ti₀.₄O₂ and monolayer MoS₂, with two interfaces", "formula": "Mo12Ti15Zr22H8O78S24", "method": "A stack is periodic, with one perfect trigonal prismatic sheet of 12 formula units between the two faces of a film of the insulator. The film was melted and quenched alone by the learned potential PET-MAD, with every mass set to 25 u, and four hydrogens on each face, which extra anions balance (two H₂O in an oxide). Restraints kept it within 21 Å, the anions apart, and each hydrogen on an anion near its face. That potential, with D3's dispersion, laid the sheet on the film and set the stack's height. Then r²SCAN+rVV10 relaxed its atoms for up to about eight steps at Γ, and r²SCAN at one other k-point lined up the sheet and the film's middle by the potentials at their atoms. The insulator's edges are medians over 6 cells of the glass alone, which PET-MAD quenched and r²SCAN relaxed. They are from PBE0 with 1/ε∞ of exact exchange, in one snapshot of PET-MAD's zero-point and 300 K vibrations. The sheet is cut from the 2H crystal, as r²SCAN+rVV10 relaxes that. Its edges are the free sheet's in HSE06, each moved as spin–orbit coupling moves r²SCAN's. The code is our DFT code, but for the crystal, the spin–orbit shifts and the glass's ε∞, which are VASP's.", "check_against_measurements": {"summary": "This method failed its check, against 20 barriers for holes by photoemission on MoS₂ and WS₂ of one or more layers. A change of insulator was 1.31 eV off (root mean square), where 0.5 was allowed and predicting no change gives 1.28. The values were 1.0 eV off, and the worst, one each of TiO₂ and ZnO, 2.5 eV. Three changes of channel on silica were 0.95 eV off, against 0.57. Six conduction edges by internal photoemission were from 0.4 eV too low to 1.4 eV too high. These figures are from before hydrogen was tethered to the anions in the melt. The channel's gap, which the barrier for electrons subtracts, is unchecked, as are the density, the permittivity and the bonds.", "properties": {}}, "caveats": ["The barriers rest on the dipoles of the film's faces, which the potential and the assumed amount of hydrogen set, and the standard errors leave that out. The potential feels no long-range field, and nothing keeps a film unpolarised. So a stack's barriers are for the film's middle, between faces whose own can differ by 2 eV. An insulator that is grown on a sheet may meet it quite differently, and its screening of the sheet's gap isn't included.", "A stack has a gap if r²SCAN gives it over 0.3 eV at its one k-point. The others are averaged in, and the mean is unsound if they are the majority.", "By our own rule, a cell is partly crystallised if its cations' strongest Bragg peak is over half a perfect crystal's. Glassy ones have 0.15 to 0.4 of it, and some lie between.", "The hybrid's gaps of these glasses can miss those of real films by about 2 eV either way. Silica's is 9.9 eV against a measured 8.9 (Afanas'ev and Stesmans, 2000).", "The quick quench leaves defects in some films, such as molecules of water, or silicon with under four anions."], "against_photoemission": "This very pair wasn't compared. In the check's ZrO₂ on monolayer MoS₂, the barrier for holes is 1.51 eV below one group's measured value. In the check's ZrO₂ on multilayer MoS₂, the barrier for holes is 0.23 eV above one group's measured value. Those two groups' measurements conflict by about 1.7 eV, once the calculated change with thickness is allowed for. This design may miss by another amount.", "this_stack": {"electron_barrier_ev": 1.478, "hole_barrier_ev": 1.424, "r2scan_gap_at_one_k_point_ev": 2.129}, "mean_of_all_stacks": {"electron_barrier_ev": 1.187, "hole_barrier_ev": 1.716, "percent_with_a_gap": 100.0}, "partly_crystallised": false, "strongest_bragg_peak_of_the_cations": 0.298, "closest_pair_across_without_hydrogen": {"atoms": "S–O", "angstrom": 2.98}, "hydrogens_on_no_anion": 0, "oxygens_with_two_or_more_hydrogens": 2, "quench_ps": 14.4, "structure_from_learned_potential": {"lattice_angstrom": [[11.0, 0.0, 0.0], [-5.5, 9.526, 0.0], [0.0, 0.0, 23.962]], "sites_fractional": [["Mo", 0.1662, 0.671, 0.0612], ["S", 0.8333, 0.3368, 0.9957], ["S", 0.832, 0.3354, 0.1245], ["Mo", 0.3327, 0.0045, 0.0611], ["S", 0.0007, 0.6717, 0.9959], ["S", 0.9999, 0.672, 0.1254], ["Mo", 0.1654, 0.1701, 0.061], ["S", 0.8344, 0.839, 0.9971], ["S", 0.834, 0.8384, 0.126], ["Mo", 0.3317, 0.5046, 0.0617], ["S", 0.9998, 0.1706, 0.9961], ["S", 0.0, 0.1714, 0.1261], ["Mo", 0.4992, 0.8377, 0.0618], ["S", 0.1668, 0.5047, 0.9964], ["S", 0.1649, 0.5043, 0.1262], ["Mo", 0.5, 0.3378, 0.061], ["S", 0.1669, 0.0046, 0.996], ["S", 0.1666, 0.0048, 0.126], ["Mo", 0.6661, 0.6713, 0.0614], ["S", 0.3327, 0.3382, 0.9965], ["S", 0.3321, 0.3373, 0.1256], ["Mo", 0.8335, 0.0052, 0.0613], ["S", 0.4976, 0.6708, 0.9974], ["S", 0.4994, 0.6711, 0.1268], ["Mo", 0.6657, 0.1696, 0.0605], ["S", 0.333, 0.8377, 0.9965], ["S", 0.3321, 0.8383, 0.1264], ["Mo", 0.8337, 0.5044, 0.0605], ["S", 0.4991, 0.1705, 0.996], ["S", 0.5002, 0.1714, 0.1256], ["Mo", 0.0012, 0.8384, 0.061], ["S", 0.6663, 0.505, 0.996], ["S", 0.668, 0.5051, 0.1255], ["Mo", 0.0003, 0.3371, 0.0608], ["S", 0.6659, 0.0029, 0.9963], ["S", 0.6669, 0.0053, 0.1263], ["O", 0.8205, 0.2791, 0.5323], ["O", 0.475, 0.1575, 0.4219], ["Zr", 0.5192, 0.4362, 0.5728], ["O", 0.9156, 0.5532, 0.6074], ["O", 0.1424, 0.6336, 0.3724], ["O", 0.2744, 0.6303, 0.6501], ["O", 0.0826, 0.2692, 0.512], ["O", 0.922, 0.8774, 0.5764], ["Zr", 0.6194, 0.5127, 0.3218], ["O", 0.2389, 0.8843, 0.421], ["O", 0.6635, 0.6466, 0.5801], ["O", 0.4634, 0.3032, 0.8646], ["O", 0.888, 0.9618, 0.6959], ["O", 0.8287, 0.3071, 0.6663], ["Ti", 0.4583, 0.7825, 0.6319], ["O", 0.3859, 0.1576, 0.6442], ["O", 0.5089, 0.4045, 0.2404], ["O", 0.4538, 0.0373, 0.8395], ["O", 0.5592, 0.8036, 0.4606], ["O", 0.0938, 0.502, 0.5606], ["O", 0.345, 0.698, 0.7627], ["Zr", 0.1487, 0.6927, 0.6017], ["Zr", 0.5917, 0.223, 0.5116], ["O", 0.6178, 0.8789, 0.5667], ["Zr", 0.9071, 0.2474, 0.4525], ["O", 0.6223, 0.4838, 0.4103], ["Ti", 0.5768, 0.4753, 0.7282], ["O", 0.1005, 0.7894, 0.6591], ["Zr", 0.2507, 0.48, 0.5247], ["O", 0.7526, 0.4749, 0.5053], ["O", 0.4388, 0.2849, 0.5022], ["Ti", 0.115, 0.0728, 0.3514], ["Ti", 0.7372, 0.0716, 0.5563], ["O", 0.472, 0.1119, 0.7341], ["Ti", 0.8937, 0.1535, 0.3288], ["O", 0.8305, 0.5363, 0.3467], ["Zr", 0.2868, 0.2779, 0.6695], ["Zr", 0.8586, 0.1417, 0.6932], ["O", 0.882, 0.5041, 0.2306], ["Ti", 0.0273, 0.1016, 0.554], ["Zr", 0.7582, 0.9015, 0.4207], ["Ti", 0.6724, 0.7669, 0.8201], ["O", 0.9514, 0.9758, 0.3879], ["Zr", 0.47, 0.92, 0.7663], ["O", 0.0224, 0.2923, 0.385], ["O", 0.7694, 0.0927, 0.3952], ["O", 0.6594, 0.7301, 0.3676], ["O", 0.6084, 0.0992, 0.5933], ["Ti", 0.3009, 0.0592, 0.4557], ["O", 0.1007, 0.9993, 0.4968], ["O", 0.4113, 0.4524, 0.3473], ["Zr", 0.2708, 0.849, 0.336], ["O", 0.2098, 0.3868, 0.7089], ["O", 0.9823, 0.4859, 0.4617], ["O", 0.4869, 0.53, 0.4985], ["Zr", 0.2693, 0.9677, 0.6861], ["O", 0.7423, 0.9686, 0.3044], ["O", 0.8832, 0.1085, 0.6039], ["O", 0.6192, 0.6603, 0.2661], ["O", 0.4687, 0.9935, 0.3292], ["O", 0.5942, 0.6044, 0.7786], ["O", 0.7456, 0.3081, 0.4262], ["O", 0.0455, 0.5411, 0.728], ["O", 0.3821, 0.0296, 0.5149], ["Zr", 0.7853, 0.7893, 0.6475], ["O", 0.4937, 0.4521, 0.6598], ["O", 0.1268, 0.4537, 0.2924], ["O", 0.5781, 0.3105, 0.3186], ["O", 0.2758, 0.4607, 0.4373], ["O", 0.9586, 0.1764, 0.7646], ["O", 0.1653, 0.0932, 0.8315], ["O", 0.6171, 0.3278, 0.5903], ["O", 0.4172, 0.893, 0.6799], ["Zr", 0.4102, 0.3828, 0.4306], ["O", 0.6786, 0.381, 0.7215], ["Zr", 0.9709, 0.4988, 0.3006], ["O", 0.3163, 0.3913, 0.5842], ["O", 0.9449, 0.6987, 0.4386], ["O", 0.266, 0.6897, 0.4793], ["Zr", 0.3421, 0.1282, 0.7975], ["O", 0.5949, 0.77, 0.6668], ["Ti", 0.9635, 0.8215, 0.5095], ["O", 0.1347, 0.1438, 0.6114], ["Zr", 0.2603, 0.5194, 0.3532], ["O", 0.2615, 0.9162, 0.7677], ["O", 0.6638, 0.061, 0.7126], ["O", 0.0606, 0.7231, 0.5278], ["Ti", 0.5993, 0.7839, 0.307], ["O", 0.7825, 0.6374, 0.6918], ["O", 0.8591, 0.862, 0.8114], ["Ti", 0.1113, 0.6785, 0.4467], ["O", 0.1874, 0.0884, 0.7217], ["O", 0.2483, 0.1802, 0.4086], ["Zr", 0.8755, 0.5079, 0.6885], ["O", 0.4137, 0.6706, 0.5579], ["Zr", 0.0113, 0.0323, 0.7752], ["O", 0.415, 0.32, 0.7532], ["O", 0.4022, 0.7156, 0.3254], ["O", 0.6162, 0.0574, 0.4889], ["O", 0.7791, 0.7818, 0.4823], ["O", 0.8506, 0.0531, 0.4938], ["Ti", 0.9053, 0.4693, 0.5395], ["O", 0.6062, 0.8853, 0.8089], ["Ti", 0.6014, 0.7149, 0.5201], ["O", 0.1848, 0.9691, 0.3209], ["Zr", 0.617, 0.181, 0.358], ["O", 0.0525, 0.151, 0.3008], ["Ti", 0.7987, 0.5085, 0.4264], ["O", 0.6376, 0.695, 0.891], ["Zr", 0.5979, 0.1972, 0.6662], ["Ti", 0.219, 0.557, 0.7218], ["O", 0.3403, 0.8465, 0.5839], ["O", 0.1286, 0.7139, 0.2732], ["Zr", 0.4396, 0.867, 0.5102], ["O", 0.8248, 0.2705, 0.3083], ["H", 0.4503, 0.3048, 0.2457], ["H", 0.4584, 0.4408, 0.2198], ["H", 0.808, 0.4221, 0.2128], ["H", 0.1048, 0.748, 0.2403], ["H", 0.4245, 0.2926, 0.9018], ["H", 0.4837, 0.395, 0.8516], ["H", 0.7116, 0.7375, 0.9182], ["H", 0.5337, 0.0842, 0.8637]]}, "structure_after_r2scan": {"lattice_angstrom": [[11.0, 0.0, 0.0], [-5.5, 9.526, 0.0], [0.0, 0.0, 23.962]], "sites_fractional": [["Mo", 0.1575, 0.6676, 0.0621], ["S", 0.8244, 0.3339, 0.9965], ["S", 0.8234, 0.3324, 0.1261], ["Mo", 0.3238, 0.0008, 0.0622], ["S", 0.9914, 0.6681, 0.9967], ["S", 0.9912, 0.6681, 0.127], ["Mo", 0.1568, 0.1666, 0.0621], ["S", 0.8248, 0.8346, 0.9977], ["S", 0.8243, 0.8344, 0.1276], ["Mo", 0.3238, 0.5014, 0.0625], ["S", 0.9907, 0.1669, 0.9968], ["S", 0.9908, 0.1675, 0.1274], ["Mo", 0.4905, 0.8339, 0.0627], ["S", 0.1579, 0.5012, 0.9969], ["S", 0.1566, 0.5007, 0.1275], ["Mo", 0.4916, 0.3346, 0.0621], ["S", 0.1575, 0.0007, 0.9968], ["S", 0.1574, 0.0007, 0.1276], ["Mo", 0.6571, 0.6676, 0.0624], ["S", 0.3241, 0.3344, 0.9971], ["S", 0.3236, 0.3337, 0.1269], ["Mo", 0.8241, 0.0011, 0.0623], ["S", 0.4897, 0.6675, 0.9977], ["S", 0.4905, 0.6673, 0.128], ["Mo", 0.657, 0.1666, 0.0616], ["S", 0.3245, 0.8343, 0.9971], ["S", 0.3236, 0.8342, 0.1277], ["Mo", 0.8248, 0.5012, 0.0618], ["S", 0.4901, 0.167, 0.9968], ["S", 0.4914, 0.1678, 0.1272], ["Mo", 0.9915, 0.8345, 0.0622], ["S", 0.6579, 0.5015, 0.9969], ["S", 0.659, 0.5015, 0.127], ["Mo", 0.9913, 0.3338, 0.0618], ["S", 0.6568, 0.9994, 0.9968], ["S", 0.6576, 0.0012, 0.1275], ["O", 0.8241, 0.2804, 0.5317], ["O", 0.4778, 0.154, 0.4203], ["Zr", 0.5248, 0.4374, 0.5718], ["O", 0.9204, 0.5555, 0.608], ["O", 0.1457, 0.6339, 0.3726], ["O", 0.2764, 0.6336, 0.6499], ["O", 0.0869, 0.2717, 0.5115], ["O", 0.9242, 0.8802, 0.5764], ["Zr", 0.6238, 0.5098, 0.3206], ["O", 0.2417, 0.8846, 0.4204], ["O", 0.6669, 0.6483, 0.5801], ["O", 0.4696, 0.31, 0.8637], ["O", 0.8931, 0.9641, 0.6961], ["O", 0.8321, 0.3086, 0.6661], ["Ti", 0.4615, 0.7851, 0.6321], ["O", 0.3901, 0.1587, 0.6441], ["O", 0.4991, 0.399, 0.2411], ["O", 0.461, 0.041, 0.8395], ["O", 0.5608, 0.8042, 0.461], ["O", 0.0956, 0.5028, 0.56], ["O", 0.3503, 0.7004, 0.7613], ["Zr", 0.1523, 0.6941, 0.6008], ["Zr", 0.5949, 0.2229, 0.5115], ["O", 0.6197, 0.8813, 0.5666], ["Zr", 0.9099, 0.2524, 0.4508], ["O", 0.6257, 0.4866, 0.4093], ["Ti", 0.5784, 0.4757, 0.7275], ["O", 0.1063, 0.7928, 0.658], ["Zr", 0.2529, 0.4798, 0.5243], ["O", 0.754, 0.4763, 0.5053], ["O", 0.4451, 0.2871, 0.5008], ["Ti", 0.1194, 0.0773, 0.3507], ["Ti", 0.7405, 0.0738, 0.5557], ["O", 0.4762, 0.1148, 0.7343], ["Ti", 0.8948, 0.1473, 0.3269], ["O", 0.8344, 0.5368, 0.3476], ["Zr", 0.29, 0.2791, 0.668], ["Zr", 0.865, 0.1455, 0.693], ["O", 0.8681, 0.498, 0.2334], ["Ti", 0.0304, 0.1028, 0.5528], ["Zr", 0.7591, 0.9051, 0.4231], ["Ti", 0.6752, 0.7675, 0.8203], ["O", 0.9506, 0.9884, 0.3843], ["Zr", 0.475, 0.9223, 0.7665], ["O", 0.0268, 0.3015, 0.3842], ["O", 0.7702, 0.0942, 0.3938], ["O", 0.6637, 0.7403, 0.3678], ["O", 0.6095, 0.1009, 0.5915], ["Ti", 0.3062, 0.0617, 0.4543], ["O", 0.1, 0.0009, 0.4959], ["O", 0.4147, 0.4525, 0.3471], ["Zr", 0.2716, 0.8487, 0.3351], ["O", 0.2117, 0.387, 0.707], ["O", 0.9825, 0.4882, 0.4614], ["O", 0.4896, 0.5318, 0.4982], ["Zr", 0.2722, 0.9696, 0.6867], ["O", 0.7455, 0.9721, 0.2996], ["O", 0.8859, 0.1096, 0.6033], ["O", 0.6234, 0.6594, 0.2667], ["O", 0.4703, 0.9921, 0.3289], ["O", 0.599, 0.6102, 0.7761], ["O", 0.7469, 0.3086, 0.4259], ["O", 0.05, 0.5414, 0.7278], ["O", 0.3846, 0.0315, 0.5144], ["Zr", 0.7892, 0.7915, 0.6478], ["O", 0.4973, 0.4525, 0.6587], ["O", 0.1302, 0.4576, 0.2902], ["O", 0.584, 0.31, 0.3171], ["O", 0.2809, 0.4648, 0.4368], ["O", 0.9622, 0.176, 0.7651], ["O", 0.1701, 0.0931, 0.8309], ["O", 0.6236, 0.3304, 0.5906], ["O", 0.4236, 0.8982, 0.6796], ["Zr", 0.4145, 0.3864, 0.4299], ["O", 0.6806, 0.3817, 0.7204], ["Zr", 0.9727, 0.4968, 0.3002], ["O", 0.3215, 0.3927, 0.5834], ["O", 0.9475, 0.7014, 0.4384], ["O", 0.2666, 0.6905, 0.4805], ["Zr", 0.3484, 0.1315, 0.7978], ["O", 0.5996, 0.7732, 0.6666], ["Ti", 0.9653, 0.8227, 0.5098], ["O", 0.1388, 0.1457, 0.6102], ["Zr", 0.2612, 0.5174, 0.3525], ["O", 0.2666, 0.9181, 0.7679], ["O", 0.6701, 0.0627, 0.7125], ["O", 0.0639, 0.7261, 0.5275], ["Ti", 0.6021, 0.7849, 0.3062], ["O", 0.7889, 0.6403, 0.6914], ["O", 0.8619, 0.861, 0.8118], ["Ti", 0.1135, 0.6805, 0.4465], ["O", 0.1907, 0.0906, 0.7211], ["O", 0.2524, 0.1825, 0.4082], ["Zr", 0.8786, 0.5091, 0.6891], ["O", 0.4172, 0.6714, 0.5581], ["Zr", 0.0144, 0.032, 0.7751], ["O", 0.4186, 0.3229, 0.7533], ["O", 0.4043, 0.7137, 0.3243], ["O", 0.62, 0.0583, 0.4879], ["O", 0.7814, 0.7842, 0.4826], ["O", 0.854, 0.0571, 0.4932], ["Ti", 0.9059, 0.47, 0.5404], ["O", 0.6089, 0.8858, 0.8102], ["Ti", 0.6015, 0.7153, 0.5213], ["O", 0.1853, 0.9697, 0.3206], ["Zr", 0.6221, 0.1789, 0.357], ["O", 0.0626, 0.1601, 0.3001], ["Ti", 0.8018, 0.51, 0.4264], ["O", 0.6364, 0.6889, 0.8906], ["Zr", 0.6005, 0.1963, 0.6659], ["Ti", 0.2229, 0.5578, 0.7213], ["O", 0.3446, 0.8488, 0.5838], ["O", 0.1255, 0.7137, 0.2729], ["Zr", 0.4417, 0.8689, 0.5101], ["O", 0.8284, 0.2684, 0.3076], ["H", 0.4423, 0.2994, 0.2482], ["H", 0.4418, 0.4326, 0.2242], ["H", 0.7954, 0.411, 0.2178], ["H", 0.0935, 0.7521, 0.244], ["H", 0.4351, 0.2989, 0.9016], ["H", 0.485, 0.4007, 0.8511], ["H", 0.7159, 0.7003, 0.9118], ["H", 0.5382, 0.0845, 0.8652]]}, "definitions": "The barrier for holes is the channel's valence edge less the insulator's, and that for electrons is the insulator's conduction edge less the channel's. By our own rule, the glass's valence edge passes over one filled level for every 20 anions, which in oxides usually puts it 0.2 to 0.7 eV under the highest, and with nitrogen can put it further. Its conduction edge passes over up to as many empty levels that are spread over fewer than ten atoms.", "run_times": ["r²SCAN and HSE06 on the channel in our DFT code, 2 runs (3 to 12 atoms): 8 to 30 s each on 16 vCPUs (AMD EPYC, Intel Xeon).", "melt, quench and vibrations of the glass with PET-MAD, 6 runs (105 atoms): 2,204 to 2,506 s each on 4 vCPUs (AMD EPYC).", "r²SCAN relaxation of the glass in our DFT code, 6 runs (105 atoms): 229 to 558 s each on 16 vCPUs (AMD EPYC).", "levels of the glass in our DFT code, once with HSE06 and twice with dielectric-dependent PBE0, 6 runs (105 atoms): 241 to 384 s each on 16 vCPUs (AMD EPYC).", "melt and quench of the film with PET-MAD, 16 runs (123 atoms): 2,010 to 2,421 s each on 4 vCPUs (AMD EPYC).", "relaxation of the sheet on the film with PET-MAD and D3, 16 runs (159 atoms): 351 to 677 s each on 4 vCPUs (AMD EPYC, Intel Xeon).", "r²SCAN+rVV10 relaxation of the stack in our DFT code, 16 runs (159 atoms): 66 to 162 s each on 16 vCPUs (AMD EPYC, Intel Xeon)."]}